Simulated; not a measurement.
{"material": "amorphous Nb₀.₉Ga₀.₁O₂.₄ on monolayer WS₂", "family": "amorphous insulators on monolayer channels", "design": {"channel": "WS2", "host": "Nb", "guest": "Ga", "share": 0.1, "nitrogen": 0}, "what": "one periodic stack of amorphous Nb₀.₉Ga₀.₁O₂.₄ and monolayer WS₂, with two interfaces", "formula": "Ga3Nb29W12H8O81S24", "method": "A stack is periodic, with one perfect trigonal prismatic sheet of 12 formula units between the two faces of a film of the insulator. The film was melted and quenched alone by the learned potential PET-MAD, with every mass set to 25 u, and four hydrogens on each face, which extra anions balance (two H₂O in an oxide). Restraints kept it within 21 Å, the anions apart, and each hydrogen on an anion near its face. That potential, with D3's dispersion, laid the sheet on the film and set the stack's height. Then r²SCAN+rVV10 relaxed its atoms for up to about eight steps at Γ, and r²SCAN at one other k-point lined up the sheet and the film's middle by the potentials at their atoms. The insulator's edges are medians over 6 cells of the glass alone, which PET-MAD quenched and r²SCAN relaxed. They are from PBE0 with 1/ε∞ of exact exchange, in one snapshot of PET-MAD's zero-point and 300 K vibrations. The sheet is cut from the 2H crystal, as r²SCAN+rVV10 relaxes that. Its edges are the free sheet's in HSE06, each moved as spin–orbit coupling moves r²SCAN's. The code is our DFT code, but for the crystal, the spin–orbit shifts and the glass's ε∞, which are VASP's.", "check_against_measurements": {"summary": "This method failed its check, against 20 barriers for holes by photoemission on MoS₂ and WS₂ of one or more layers. A change of insulator was 1.31 eV off (root mean square), where 0.5 was allowed and predicting no change gives 1.28. The values were 1.0 eV off, and the worst, one each of TiO₂ and ZnO, 2.5 eV. Three changes of channel on silica were 0.95 eV off, against 0.57. Six conduction edges by internal photoemission were from 0.4 eV too low to 1.4 eV too high. These figures are from before hydrogen was tethered to the anions in the melt. The channel's gap, which the barrier for electrons subtracts, is unchecked, as are the density, the permittivity and the bonds.", "properties": {}}, "caveats": ["The barriers rest on the dipoles of the film's faces, which the potential and the assumed amount of hydrogen set, and the standard errors leave that out. The potential feels no long-range field, and nothing keeps a film unpolarised. So a stack's barriers are for the film's middle, between faces whose own can differ by 2 eV. An insulator that is grown on a sheet may meet it quite differently, and its screening of the sheet's gap isn't included.", "A stack has a gap if r²SCAN gives it over 0.3 eV at its one k-point. The others are averaged in, and the mean is unsound if they are the majority.", "By our own rule, a cell is partly crystallised if its cations' strongest Bragg peak is over half a perfect crystal's. Glassy ones have 0.15 to 0.4 of it, and some lie between.", "The hybrid's gaps of these glasses can miss those of real films by about 2 eV either way. Silica's is 9.9 eV against a measured 8.9 (Afanas'ev and Stesmans, 2000).", "The quick quench leaves defects in some films, such as molecules of water, or silicon with under four anions."], "this_stack": {"electron_barrier_ev": -0.255, "hole_barrier_ev": 3.573, "r2scan_gap_at_one_k_point_ev": 1.122}, "mean_of_all_stacks": {"electron_barrier_ev": -0.02, "hole_barrier_ev": 3.338, "percent_with_a_gap": 100.0}, "partly_crystallised": false, "strongest_bragg_peak_of_the_cations": 0.338, "closest_pair_across_without_hydrogen": {"atoms": "S–O", "angstrom": 2.87}, "hydrogens_on_no_anion": 0, "oxygens_with_two_or_more_hydrogens": 3, "quench_ps": 13.8, "structure_from_learned_potential": {"lattice_angstrom": [[10.97, 0.0, 0.0], [-5.485, 9.5, 0.0], [0.0, 0.0, 26.856]], "sites_fractional": [["W", 0.1595, 0.6564, 0.0634], ["S", 0.8254, 0.3235, 0.0046], ["S", 0.8241, 0.3218, 0.1203], ["W", 0.3252, 0.9896, 0.0634], ["S", 0.9928, 0.6574, 0.0056], ["S", 0.9922, 0.6556, 0.1213], ["W", 0.1588, 0.1563, 0.0633], ["S", 0.8265, 0.8232, 0.0056], ["S", 0.8257, 0.8242, 0.1218], ["W", 0.3258, 0.4904, 0.0636], ["S", 0.9931, 0.1566, 0.0049], ["S", 0.9923, 0.1574, 0.1211], ["W", 0.4922, 0.8234, 0.0633], ["S", 0.1595, 0.4901, 0.0052], ["S", 0.1584, 0.4892, 0.1211], ["W", 0.4923, 0.3232, 0.0634], ["S", 0.1578, 0.9885, 0.0059], ["S", 0.1594, 0.9911, 0.1217], ["W", 0.659, 0.657, 0.0636], ["S", 0.326, 0.3244, 0.006], ["S", 0.3253, 0.3232, 0.1215], ["W", 0.825, 0.9898, 0.0632], ["S", 0.492, 0.6561, 0.0053], ["S", 0.4919, 0.657, 0.1217], ["W", 0.6579, 0.1556, 0.0627], ["S", 0.3251, 0.8234, 0.0051], ["S", 0.3252, 0.8232, 0.1215], ["W", 0.8251, 0.4893, 0.063], ["S", 0.4911, 0.1563, 0.0053], ["S", 0.4921, 0.1567, 0.1214], ["W", 0.9922, 0.8236, 0.0641], ["S", 0.6584, 0.4899, 0.0053], ["S", 0.6593, 0.4897, 0.1214], ["W", 0.9918, 0.3229, 0.0629], ["S", 0.6585, 0.9894, 0.0048], ["S", 0.6586, 0.9906, 0.1213], ["O", 0.9719, 0.8117, 0.6215], ["O", 0.1177, 0.0379, 0.7386], ["Nb", 0.5795, 0.7802, 0.4381], ["O", 0.3789, 0.6668, 0.4693], ["O", 0.4385, 0.3691, 0.3192], ["Nb", 0.2111, 0.2843, 0.6356], ["O", 0.2143, 0.5501, 0.3751], ["Nb", 0.4225, 0.9465, 0.8045], ["O", 0.9455, 0.638, 0.2789], ["O", 0.1152, 0.0533, 0.504], ["Nb", 0.5598, 0.6071, 0.6566], ["O", 0.7188, 0.9906, 0.6043], ["Nb", 0.9661, 0.4774, 0.2827], ["O", 0.281, 0.0285, 0.3036], ["O", 0.6536, 0.9916, 0.7005], ["O", 0.4653, 0.6507, 0.8108], ["O", 0.9987, 0.0588, 0.6257], ["O", 0.0155, 0.3285, 0.3036], ["Nb", 0.3201, 0.1751, 0.3437], ["O", 0.1086, 0.5514, 0.4631], ["O", 0.1072, 0.2914, 0.4092], ["O", 0.3888, 0.2769, 0.7574], ["O", 0.2965, 0.1288, 0.4143], ["O", 0.931, 0.5441, 0.6355], ["O", 0.4704, 0.7375, 0.6563], ["Nb", 0.0598, 0.661, 0.4095], ["O", 0.2214, 0.8338, 0.4669], ["O", 0.661, 0.1139, 0.5228], ["Nb", 0.4261, 0.8594, 0.6862], ["Nb", 0.402, 0.1259, 0.6017], ["O", 0.1622, 0.28, 0.7007], ["O", 0.5353, 0.2093, 0.3573], ["Nb", 0.0371, 0.3724, 0.5396], ["O", 0.2143, 0.3423, 0.8957], ["O", 0.6801, 0.4894, 0.3712], ["Nb", 0.068, 0.9902, 0.5728], ["O", 0.9089, 0.0918, 0.7166], ["O", 0.7713, 0.2733, 0.7449], ["Nb", 0.079, 0.7293, 0.6196], ["Nb", 0.4114, 0.4441, 0.7813], ["Nb", 0.7605, 0.4543, 0.5959], ["O", 0.7316, 0.3172, 0.4425], ["O", 0.4017, 0.8474, 0.5499], ["Ga", 0.0655, 0.1609, 0.4653], ["Nb", 0.5525, 0.5423, 0.3485], ["O", 0.3332, 0.8096, 0.8461], ["O", 0.8239, 0.2115, 0.3808], ["O", 0.9449, 0.5106, 0.3692], ["O", 0.8853, 0.3935, 0.5546], ["O", 0.4598, 0.4057, 0.8449], ["O", 0.9249, 0.2073, 0.4896], ["Ga", 0.3038, 0.1063, 0.7239], ["O", 0.7004, 0.9733, 0.4329], ["Nb", 0.9774, 0.1921, 0.3505], ["O", 0.4556, 0.6306, 0.3084], ["O", 0.1596, 0.1836, 0.3348], ["Nb", 0.2504, 0.4803, 0.4347], ["O", 0.373, 0.8637, 0.289], ["O", 0.2288, 0.7699, 0.6643], ["O", 0.31, 0.1599, 0.9235], ["O", 0.372, 0.4557, 0.6337], ["O", 0.5052, 0.0516, 0.4432], ["Nb", 0.8977, 0.8704, 0.3713], ["Nb", 0.0859, 0.1778, 0.7666], ["O", 0.8809, 0.871, 0.5416], ["O", 0.4268, 0.5114, 0.4049], ["O", 0.2125, 0.9469, 0.5915], ["O", 0.0917, 0.7044, 0.551], ["Nb", 0.7083, 0.7127, 0.5313], ["O", 0.4661, 0.7984, 0.3845], ["O", 0.415, 0.7991, 0.7513], ["O", 0.0671, 0.3052, 0.5977], ["Nb", 0.2504, 0.71, 0.5162], ["O", 0.1689, 0.6339, 0.2876], ["O", 0.1954, 0.7793, 0.3665], ["O", 0.1502, 0.1329, 0.8291], ["Nb", 0.3436, 0.036, 0.4648], ["O", 0.2006, 0.5494, 0.5551], ["O", 0.2408, 0.1858, 0.5811], ["Ga", 0.5936, 0.9461, 0.5549], ["Nb", 0.7185, 0.3316, 0.3686], ["O", 0.6478, 0.6576, 0.4657], ["O", 0.9681, 0.4476, 0.2139], ["O", 0.1923, 0.3598, 0.4937], ["O", 0.7367, 0.7894, 0.6727], ["O", 0.6196, 0.0212, 0.8089], ["O", 0.871, 0.0073, 0.3279], ["O", 0.6659, 0.517, 0.6428], ["Nb", 0.3256, 0.2051, 0.8611], ["O", 0.3385, 0.1845, 0.6603], ["Nb", 0.8049, 0.975, 0.6607], ["O", 0.7121, 0.6369, 0.2893], ["Nb", 0.1479, 0.8171, 0.2848], ["Nb", 0.7659, 0.1195, 0.7598], ["O", 0.0133, 0.866, 0.323], ["O", 0.7576, 0.5638, 0.5449], ["O", 0.9313, 0.1693, 0.8019], ["Nb", 0.3447, 0.7009, 0.332], ["O", 0.6902, 0.752, 0.379], ["O", 0.9746, 0.021, 0.4147], ["O", 0.2218, 0.3827, 0.7868], ["O", 0.9494, 0.7464, 0.4146], ["O", 0.7759, 0.3491, 0.2998], ["O", 0.5872, 0.6596, 0.5841], ["O", 0.5161, 0.5601, 0.7249], ["O", 0.5964, 0.2785, 0.5955], ["O", 0.402, 0.118, 0.5265], ["O", 0.4585, 0.0156, 0.634], ["O", 0.624, 0.8343, 0.511], ["O", 0.3977, 0.0954, 0.8326], ["O", 0.1509, 0.85, 0.2224], ["Nb", 0.7314, 0.1526, 0.46], ["O", 0.3744, 0.9927, 0.7349], ["H", 0.4323, 0.9598, 0.3], ["H", 0.9778, 0.5205, 0.1912], ["H", 0.7068, 0.6962, 0.2639], ["H", 0.8052, 0.6361, 0.2854], ["H", 0.4515, 0.7102, 0.785], ["H", 0.1674, 0.3564, 0.8675], ["H", 0.139, 0.2752, 0.9167], ["H", 0.4221, 0.6625, 0.8406]]}, "structure_after_r2scan": {"lattice_angstrom": [[10.97, 0.0, 0.0], [-5.485, 9.5, 0.0], [0.0, 0.0, 26.856]], "sites_fractional": [["W", 0.1439, 0.6437, 0.0656], ["S", 0.8095, 0.3096, 0.0069], ["S", 0.808, 0.3078, 0.1234], ["W", 0.3093, 0.9767, 0.0657], ["S", 0.9768, 0.6439, 0.0075], ["S", 0.9764, 0.6428, 0.1238], ["W", 0.143, 0.1434, 0.0656], ["S", 0.8102, 0.8099, 0.0075], ["S", 0.8097, 0.8104, 0.1244], ["W", 0.3107, 0.4777, 0.0661], ["S", 0.9765, 0.1433, 0.0071], ["S", 0.9764, 0.1437, 0.1241], ["W", 0.4765, 0.8101, 0.0656], ["S", 0.1438, 0.4769, 0.0073], ["S", 0.144, 0.4765, 0.1238], ["W", 0.4769, 0.3098, 0.0658], ["S", 0.1422, 0.9761, 0.0073], ["S", 0.1435, 0.9782, 0.1241], ["W", 0.6434, 0.6433, 0.0659], ["S", 0.3102, 0.3115, 0.0082], ["S", 0.3101, 0.3099, 0.1243], ["W", 0.8098, 0.9767, 0.0657], ["S", 0.477, 0.6435, 0.0073], ["S", 0.4772, 0.6442, 0.1244], ["W", 0.6424, 0.1425, 0.0654], ["S", 0.3099, 0.8103, 0.0071], ["S", 0.3101, 0.8102, 0.1241], ["W", 0.8094, 0.4759, 0.0654], ["S", 0.4763, 0.143, 0.0073], ["S", 0.4763, 0.1428, 0.1242], ["W", 0.9768, 0.8108, 0.0661], ["S", 0.6429, 0.4765, 0.0072], ["S", 0.6435, 0.4764, 0.1242], ["W", 0.9764, 0.3099, 0.0655], ["S", 0.6431, 0.9761, 0.0071], ["S", 0.643, 0.9766, 0.124], ["O", 0.9774, 0.8144, 0.62], ["O", 0.1232, 0.0466, 0.7384], ["Nb", 0.5867, 0.7835, 0.4377], ["O", 0.3853, 0.6708, 0.4683], ["O", 0.4435, 0.3711, 0.3195], ["Nb", 0.2085, 0.2845, 0.6337], ["O", 0.2192, 0.5545, 0.3764], ["Nb", 0.4222, 0.9524, 0.8033], ["O", 0.9481, 0.6383, 0.2806], ["O", 0.1121, 0.0487, 0.5033], ["Nb", 0.5529, 0.6156, 0.6561], ["O", 0.7249, 0.9996, 0.6039], ["Nb", 0.9721, 0.4801, 0.282], ["O", 0.2876, 0.03, 0.3034], ["O", 0.6547, 0.9946, 0.6995], ["O", 0.4609, 0.6502, 0.812], ["O", 0.0086, 0.0651, 0.6267], ["O", 0.0203, 0.3296, 0.3034], ["Nb", 0.3254, 0.1761, 0.3435], ["O", 0.1124, 0.5459, 0.4656], ["O", 0.1119, 0.296, 0.4084], ["O", 0.4, 0.2889, 0.7515], ["O", 0.3005, 0.1248, 0.414], ["O", 0.9348, 0.5453, 0.6349], ["O", 0.4732, 0.7423, 0.6556], ["Nb", 0.0663, 0.6634, 0.4105], ["O", 0.2278, 0.8312, 0.4661], ["O", 0.6692, 0.1189, 0.5216], ["Nb", 0.4318, 0.8711, 0.6865], ["Nb", 0.4045, 0.1304, 0.5994], ["O", 0.1585, 0.2837, 0.698], ["O", 0.5405, 0.2148, 0.3577], ["Nb", 0.0385, 0.3789, 0.5359], ["O", 0.2384, 0.3601, 0.893], ["O", 0.6893, 0.4961, 0.3692], ["Nb", 0.0732, 0.9934, 0.572], ["O", 0.908, 0.0909, 0.7173], ["O", 0.7742, 0.2811, 0.7383], ["Nb", 0.0834, 0.7301, 0.619], ["Nb", 0.4226, 0.4498, 0.7803], ["Nb", 0.759, 0.4634, 0.5985], ["O", 0.7366, 0.3193, 0.4421], ["O", 0.4088, 0.8538, 0.5491], ["Ga", 0.0741, 0.1655, 0.4645], ["Nb", 0.5585, 0.5462, 0.347], ["O", 0.3392, 0.8186, 0.8462], ["O", 0.8287, 0.2126, 0.3808], ["O", 0.95, 0.5123, 0.371], ["O", 0.8925, 0.4006, 0.5524], ["O", 0.4683, 0.4034, 0.8421], ["O", 0.9325, 0.2112, 0.4881], ["Ga", 0.3077, 0.1134, 0.7225], ["O", 0.7106, 0.9751, 0.4314], ["Nb", 0.9825, 0.1954, 0.3506], ["O", 0.459, 0.6315, 0.3073], ["O", 0.1651, 0.1844, 0.3355], ["Nb", 0.2595, 0.4829, 0.435], ["O", 0.3776, 0.8644, 0.2888], ["O", 0.2355, 0.7746, 0.6626], ["O", 0.3118, 0.1599, 0.9215], ["O", 0.3726, 0.4577, 0.6338], ["O", 0.5145, 0.0497, 0.4413], ["Nb", 0.9035, 0.8741, 0.3712], ["Nb", 0.0876, 0.1852, 0.7661], ["O", 0.8783, 0.8824, 0.5456], ["O", 0.4359, 0.5155, 0.4042], ["O", 0.2177, 0.9491, 0.5899], ["O", 0.0985, 0.7042, 0.5507], ["Nb", 0.7144, 0.7187, 0.5316], ["O", 0.471, 0.8008, 0.3839], ["O", 0.4168, 0.8054, 0.7509], ["O", 0.07, 0.307, 0.5938], ["Nb", 0.2587, 0.7094, 0.5173], ["O", 0.1731, 0.634, 0.2879], ["O", 0.1993, 0.7805, 0.3666], ["O", 0.1411, 0.1378, 0.829], ["Nb", 0.3517, 0.0323, 0.4629], ["O", 0.2142, 0.5509, 0.5549], ["O", 0.244, 0.1887, 0.578], ["Ga", 0.6006, 0.952, 0.5544], ["Nb", 0.7247, 0.337, 0.3682], ["O", 0.6589, 0.666, 0.4646], ["O", 0.968, 0.4523, 0.2138], ["O", 0.2049, 0.3598, 0.4919], ["O", 0.74, 0.7962, 0.6698], ["O", 0.6204, 0.0376, 0.807], ["O", 0.8769, 0.0098, 0.3282], ["O", 0.6685, 0.5256, 0.6419], ["Nb", 0.3194, 0.208, 0.8602], ["O", 0.3349, 0.1843, 0.6578], ["Nb", 0.8125, 0.9817, 0.6594], ["O", 0.7114, 0.6363, 0.286], ["Nb", 0.1519, 0.8184, 0.2854], ["Nb", 0.7672, 0.1293, 0.7576], ["O", 0.0187, 0.8694, 0.3232], ["O", 0.7663, 0.5737, 0.5456], ["O", 0.9337, 0.1871, 0.799], ["Nb", 0.3495, 0.7021, 0.3318], ["O", 0.6955, 0.7539, 0.3772], ["O", 0.9828, 0.0252, 0.4144], ["O", 0.2316, 0.3857, 0.7841], ["O", 0.9569, 0.7494, 0.4147], ["O", 0.7831, 0.3472, 0.3007], ["O", 0.589, 0.6624, 0.5827], ["O", 0.5275, 0.5735, 0.7246], ["O", 0.5977, 0.2845, 0.5936], ["O", 0.4047, 0.1186, 0.5237], ["O", 0.4624, 0.0221, 0.6325], ["O", 0.6259, 0.8376, 0.5101], ["O", 0.3795, 0.0938, 0.8262], ["O", 0.1537, 0.8488, 0.2233], ["Nb", 0.7365, 0.1542, 0.4583], ["O", 0.3801, 0.9997, 0.7311], ["H", 0.4387, 0.9617, 0.2982], ["H", 0.9784, 0.5237, 0.1898], ["H", 0.7006, 0.6872, 0.2586], ["H", 0.8047, 0.6372, 0.2828], ["H", 0.4484, 0.7108, 0.7869], ["H", 0.1525, 0.3463, 0.8775], ["H", 0.2187, 0.3403, 0.9282], ["H", 0.4133, 0.6551, 0.8417]]}, "definitions": "The barrier for holes is the channel's valence edge less the insulator's, and that for electrons is the insulator's conduction edge less the channel's. By our own rule, the glass's valence edge passes over one filled level for every 20 anions, which in oxides usually puts it 0.2 to 0.7 eV under the highest, and with nitrogen can put it further. Its conduction edge passes over up to as many empty levels that are spread over fewer than ten atoms.", "run_times": ["r²SCAN and HSE06 on the channel in our DFT code, 2 runs (3 to 12 atoms): 22 to 28 s each on 16 vCPUs (AMD EPYC, Intel Xeon).", "melt, quench and vibrations of the glass with PET-MAD, 6 runs (102 atoms): 2,081 to 2,597 s each on 4 vCPUs (AMD EPYC).", "r²SCAN relaxation of the glass in our DFT code, 6 runs (102 atoms): 242 to 1,016 s each on 16 vCPUs (AMD EPYC, Intel Xeon).", "levels of the glass in our DFT code, once with HSE06 and twice with dielectric-dependent PBE0, 6 runs (102 atoms): 358 to 429 s each on 16 vCPUs (AMD EPYC).", "melt and quench of the film with PET-MAD, 16 runs (121 atoms): 772 to 2,103 s each on 4 vCPUs (AMD EPYC, Intel Xeon).", "relaxation of the sheet on the film with PET-MAD and D3, 16 runs (157 atoms): 383 to 589 s each on 4 vCPUs (AMD EPYC, Intel Xeon).", "r²SCAN+rVV10 relaxation of the stack in our DFT code, 16 runs (157 atoms): 59 to 190 s each on 16 vCPUs (AMD EPYC, Intel Xeon)."]}